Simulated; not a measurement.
{"formula": "Na2Ti2Sb2O", "space_group": "I4/mmm", "property": "magnetic order and moments", "units": {"net spin moment": "μB per formula unit", "spin moment of Ti": "μB"}, "notes": ["An atom's calculated moment is the spin within a sphere whose radius is about 0.4 of its shortest bond. That isn't what is measured: in an ionic crystal it leaves out part of the ion's spin, a tenth in one test. So no difference from a measured moment is worked out.", "The measured volume is a single paper's, mostly at room temperature, and other papers' can differ from it by 1 or 2%.", "A hybrid's magnetic order is among a few collinear orders from r²SCAN's search.", "A ground state's net spin moment is of the spins alone.", "A ground state's spin moment of Ti is of the spin within an atomic sphere.", "A ground state's magnetic order is among collinear orders.", "The starting structure is a measured one from the Crystallography Open Database, with 7 atoms in the primitive cell.", "Each ground state has the lowest of a few collinear magnetic orders, which needn't be the real crystal's.", "A method without structure_from relaxed the crystal itself. Its time sums all of its runs on this crystal, with any search of magnetic orders. A method with structure_from starts from that ground state, whose runs its time leaves out, and so does one with relaxed_again_from, which then relaxes the crystal by its own method. Runs on elements and free atoms, which many crystals share, are mostly left out too. Machines differ, so like runs' times can differ severalfold. K-points are counted before symmetry."], "notes_on_several_methods": [{"methods": ["BLYP", "PBE", "PBEsol", "revPBE", "RPBE", "BEEF-vdW", "optB88-vdW", "PBE+D3", "revPBE+D3", "rVV10", "vdW-DF2", "LAK", "MS2", "revTPSS", "r²SCAN", "r²SCAN+D3", "r²SCAN+D4", "r²SCAN+rVV10", "SCAN"], "note": "The ground state's runs didn't search the filling of the open d or f shell, so a state of lower energy, perhaps with a gap, may have been missed."}], "calculated": {"the local density approximation": [{"method": "LDA", "program": "our DFT code", "values": {"magnetic order": "none", "net spin moment": 0.0, "spin moment of Ti": 0.0}, "volume_above_measured_percent": -6.2, "vCPU_hours": 0.21, "longest_run": "Our DFT code, LDA relaxation (7 atoms, 400 k-points, 5 steps): 19 s on 4 vCPUs (Intel Xeon)"}], "GGAs": [{"method": "AM05", "program": "VASP 6.6.1", "values": {"magnetic order": "none", "net spin moment": 0.0, "spin moment of Ti": 0.0}, "volume_above_measured_percent": -1.7}, {"method": "BLYP", "program": "our DFT code", "qualified_as": {"net spin moment": "in its own antiferromagnetic order"}, "values": {"magnetic order": "antiferromagnetic", "net spin moment": 0.0, "spin moment of Ti": 0.36}, "volume_above_measured_percent": 5.6, "vCPU_hours": 1.4, "longest_run": "Our DFT code, BLYP single point with band energies (14 atoms, 288 k-points, bands at 225 k-points, spin-polarised): 1.7 min on 16 vCPUs (Intel Xeon)"}, {"method": "PBE", "program": "our DFT code", "qualified_as": {"net spin moment": "in its own antiferromagnetic order"}, "values": {"magnetic order": "antiferromagnetic", "net spin moment": 0.0, "spin moment of Ti": 0.29}, "volume_above_measured_percent": 1.6, "vCPU_hours": 1.6, "longest_run": "Our DFT code, PBE relaxation (14 atoms, 288 k-points, spin-polarised, 3 steps): 69 s on 16 vCPUs (Intel Xeon)"}, {"method": "PBEsol", "program": "our DFT code", "qualified_as": {"net spin moment": "in its own antiferromagnetic order"}, "values": {"magnetic order": "antiferromagnetic", "net spin moment": 0.0, "spin moment of Ti": 0.18}, "volume_above_measured_percent": -2.3, "vCPU_hours": 0.89, "longest_run": "Our DFT code, PBEsol relaxation (14 atoms, 288 k-points, spin-polarised, 6 steps): 57 s on 16 vCPUs (AMD EPYC)"}, {"method": "revPBE", "program": "our DFT code", "qualified_as": {"net spin moment": "in its own antiferromagnetic order"}, "values": {"magnetic order": "antiferromagnetic", "net spin moment": 0.0, "spin moment of Ti": 0.39}, "volume_above_measured_percent": 4.6, "vCPU_hours": 1.4, "longest_run": "Our DFT code, revPBE single point with band energies (14 atoms, 288 k-points, bands at 225 k-points, spin-polarised): 1.7 min on 16 vCPUs (Intel Xeon)"}, {"method": "RPBE", "program": "our DFT code", "qualified_as": {"net spin moment": "in its own antiferromagnetic order"}, "values": {"magnetic order": "antiferromagnetic", "net spin moment": 0.0, "spin moment of Ti": 0.41}, "volume_above_measured_percent": 5.4, "vCPU_hours": 1.4, "longest_run": "Our DFT code, RPBE single point with band energies (14 atoms, 288 k-points, bands at 225 k-points, spin-polarised): 82 s on 16 vCPUs (AMD EPYC)"}], "GGAs with dispersion forces": [{"method": "BEEF-vdW", "program": "VASP 6.6.1", "qualified_as": {"net spin moment": "in its own antiferromagnetic order"}, "values": {"magnetic order": "antiferromagnetic", "net spin moment": 0.0, "spin moment of Ti": 0.43}, "volume_above_measured_percent": 2.5}, {"method": "optB86b-vdW", "program": "VASP 6.6.1", "values": {"magnetic order": "none", "net spin moment": 0.0, "spin moment of Ti": 0.0}, "volume_above_measured_percent": -1.3}, {"method": "optB88-vdW", "program": "VASP 6.6.1", "qualified_as": {"magnetic order": "undecided"}, "values": {"magnetic order": "ferromagnetic", "net spin moment": 0.41, "spin moment of Ti": 0.13}, "volume_above_measured_percent": -0.4}, {"method": "PBE+D3", "program": "our DFT code", "qualified_as": {"net spin moment": "in its own antiferromagnetic order"}, "values": {"magnetic order": "antiferromagnetic", "net spin moment": 0.0, "spin moment of Ti": 0.24}, "volume_above_measured_percent": -4.0, "vCPU_hours": 1.9, "longest_run": "Our DFT code, PBE+D3 relaxation (14 atoms, 400 k-points, spin-polarised, 4 steps): 97 s on 16 vCPUs (AMD EPYC)"}, {"method": "rev-vdW-DF2", "program": "VASP 6.6.1", "values": {"magnetic order": "none", "net spin moment": 0.0, "spin moment of Ti": 0.0}, "volume_above_measured_percent": -1.0}, {"method": "revPBE+D3", "program": "our DFT code", "qualified_as": {"net spin moment": "in its own antiferromagnetic order"}, "values": {"magnetic order": "antiferromagnetic", "net spin moment": 0.0, "spin moment of Ti": 0.28}, "volume_above_measured_percent": -5.9, "vCPU_hours": 1.5, "longest_run": "Our DFT code, revPBE+D3 relaxation (14 atoms, 400 k-points, spin-polarised, 4 steps): 68 s on 16 vCPUs (AMD EPYC)"}, {"method": "rVV10", "program": "VASP 6.6.1", "qualified_as": {"net spin moment": "in its own antiferromagnetic order"}, "values": {"magnetic order": "antiferromagnetic", "net spin moment": 0.0, "spin moment of Ti": 0.3}, "volume_above_measured_percent": 1.8}, {"method": "vdW-DF-cx", "program": "VASP 6.6.1", "values": {"magnetic order": "none", "net spin moment": 0.0, "spin moment of Ti": 0.0}, "volume_above_measured_percent": -1.3}, {"method": "vdW-DF2", "program": "VASP 6.6.1", "qualified_as": {"net spin moment": "in its own antiferromagnetic order"}, "values": {"magnetic order": "antiferromagnetic", "net spin moment": 0.0, "spin moment of Ti": 0.46}, "volume_above_measured_percent": 6.6}, {"method": "vdW-DF3-opt2", "program": "VASP 6.6.1", "values": {"magnetic order": "none", "net spin moment": 0.0, "spin moment of Ti": 0.0}, "volume_above_measured_percent": -1.6}], "meta-GGAs": [{"method": "LAK", "program": "VASP 6.6.1", "qualified_as": {"net spin moment": "in its own antiferromagnetic order"}, "values": {"magnetic order": "antiferromagnetic", "net spin moment": 0.0, "spin moment of Ti": 0.57}, "volume_above_measured_percent": 2.7}, {"method": "MS2", "program": "VASP 6.6.1", "qualified_as": {"net spin moment": "in its own antiferromagnetic order"}, "notes": ["In our tests on magnetic metals, MS2's runs in VASP on one structure settled in states up to 0.17 eV per atom apart."], "values": {"magnetic order": "antiferromagnetic", "net spin moment": 0.0, "spin moment of Ti": 0.52}, "volume_above_measured_percent": -0.5}, {"method": "revTPSS", "program": "VASP 6.6.1", "qualified_as": {"magnetic order": "undecided"}, "values": {"magnetic order": "ferromagnetic", "net spin moment": 0.45, "spin moment of Ti": 0.14}, "volume_above_measured_percent": 0.4}, {"method": "r²SCAN", "program": "our DFT code", "qualified_as": {"net spin moment": "in its own antiferromagnetic order"}, "values": {"magnetic order": "antiferromagnetic", "net spin moment": 0.0, "spin moment of Ti": 0.53}, "volume_above_measured_percent": 0.4, "vCPU_hours": 2.0, "longest_run": "Our DFT code, r²SCAN single point with band energies (28 atoms, 144 k-points, bands at 114 k-points, spin-polarised): 82 s on 16 vCPUs (AMD EPYC)"}, {"method": "r²SCAN", "program": "VASP 6.6.1", "qualified_as": {"net spin moment": "in its own antiferromagnetic order"}, "values": {"magnetic order": "antiferromagnetic", "net spin moment": 0.0, "spin moment of Ti": 0.54}, "volume_above_measured_percent": 0.1}, {"method": "r²SCAN+D3", "program": "our DFT code", "qualified_as": {"net spin moment": "in its own antiferromagnetic order"}, "values": {"magnetic order": "antiferromagnetic", "net spin moment": 0.0, "spin moment of Ti": 0.51}, "volume_above_measured_percent": -2.2, "vCPU_hours": 2.9, "longest_run": "Our DFT code, r²SCAN+D3 single point with band energies (28 atoms, 180 k-points, bands at 117 k-points, spin-polarised): 4.1 min on 16 vCPUs (Intel Xeon)"}, {"method": "r²SCAN+D4", "program": "our DFT code", "qualified_as": {"net spin moment": "in its own antiferromagnetic order"}, "values": {"magnetic order": "antiferromagnetic", "net spin moment": 0.0, "spin moment of Ti": 0.52}, "volume_above_measured_percent": -0.6, "vCPU_hours": 2.1, "longest_run": "Our DFT code, r²SCAN+D4 relaxation (28 atoms, 75 k-points, spin-polarised, 5 steps): 1.7 min on 16 vCPUs (Intel Xeon)"}, {"method": "r²SCAN+rVV10", "program": "our DFT code", "qualified_as": {"net spin moment": "in its own antiferromagnetic order"}, "values": {"magnetic order": "antiferromagnetic", "net spin moment": 0.0, "spin moment of Ti": 0.52}, "volume_above_measured_percent": -1.0, "vCPU_hours": 3.0, "longest_run": "Our DFT code, r²SCAN+rVV10 single point (28 atoms, 144 k-points, spin-polarised): 2.1 min on 16 vCPUs (Intel Xeon)"}, {"method": "SCAN", "program": "VASP 6.6.1", "qualified_as": {"net spin moment": "in its own antiferromagnetic order"}, "values": {"magnetic order": "antiferromagnetic", "net spin moment": 0.0, "spin moment of Ti": 0.54}, "volume_above_measured_percent": -0.9}], "hybrid functionals": [{"method": "B3LYP", "program": "our DFT code", "qualified_as": {"magnetic order": "undecided"}, "values": {"magnetic order": "ferromagnetic", "net spin moment": 2.0, "spin moment of Ti": 0.75}, "volume_above_measured_percent": 4.7, "vCPU_hours": 11, "longest_run": "Our DFT code, B3LYP single point (28 atoms, 18 k-points, spin-polarised): 7.7 min on 32 vCPUs (AMD EPYC)"}, {"method": "HSE06", "program": "our DFT code", "qualified_as": {"magnetic order": "undecided"}, "values": {"magnetic order": "ferromagnetic", "net spin moment": 1.95, "spin moment of Ti": 0.73}, "volume_above_measured_percent": 1.4, "vCPU_hours": 28, "longest_run": "Our DFT code, HSE06 relaxation (28 atoms, 18 k-points, spin-polarised, 4 steps): 21 min on 32 vCPUs (AMD EPYC)"}, {"method": "HSE06+D3", "program": "our DFT code", "qualified_as": {"magnetic order": "undecided", "net spin moment": "in its own antiferromagnetic order"}, "values": {"magnetic order": "antiferromagnetic", "net spin moment": 0.0, "spin moment of Ti": 0.61}, "volume_above_measured_percent": -6.6, "vCPU_hours": 33, "longest_run": "Our DFT code, HSE06+D3 relaxation (28 atoms, 18 k-points, spin-polarised, 8 steps): 29 min on 32 vCPUs (AMD EPYC)"}, {"method": "HSEsol", "program": "our DFT code", "qualified_as": {"magnetic order": "undecided"}, "values": {"magnetic order": "ferrimagnetic", "net spin moment": 0.23, "spin moment of Ti": 0.69}, "volume_above_measured_percent": -2.2, "vCPU_hours": 65, "longest_run": "Our DFT code, HSEsol relaxation (28 atoms, 18 k-points, spin-polarised, 5 steps): 72 min on 32 vCPUs (Intel Xeon)", "notes_on_the_results": {"notes": ["Its ground state is ferrimagnetic by opposed spins, unequal in size or number, on sites that are all alike in the starting structure."]}}, {"method": "PBE0", "program": "our DFT code", "qualified_as": {"magnetic order": "undecided"}, "values": {"magnetic order": "ferromagnetic", "net spin moment": 2.06, "spin moment of Ti": 0.76}, "volume_above_measured_percent": 1.7, "vCPU_hours": 38, "longest_run": "Our DFT code, PBE0 relaxation (28 atoms, 18 k-points, spin-polarised, 7 steps): 34 min on 32 vCPUs (Intel Xeon)"}, {"method": "r²SCAN0", "program": "our DFT code", "qualified_as": {"magnetic order": "undecided"}, "values": {"magnetic order": "ferromagnetic", "net spin moment": 2.0, "spin moment of Ti": 0.79}, "volume_above_measured_percent": 1.2, "vCPU_hours": 33, "longest_run": "Our DFT code, r²SCAN0 single point (28 atoms, 18 k-points, spin-polarised): 22 min on 32 vCPUs (AMD EPYC)"}, {"method": "r²SCANh", "program": "our DFT code", "qualified_as": {"magnetic order": "undecided", "net spin moment": "in its own antiferromagnetic order"}, "values": {"magnetic order": "antiferromagnetic", "net spin moment": 0.0, "spin moment of Ti": 0.65}, "volume_above_measured_percent": 0.3, "vCPU_hours": 23, "longest_run": "Our DFT code, r²SCANh relaxation (28 atoms, 18 k-points, spin-polarised, 4 steps): 15 min on 32 vCPUs (AMD EPYC)"}]}, "without_a_value": [{"methods": ["OFR2 in VASP"], "why": "Our set-up doesn't run it."}]}